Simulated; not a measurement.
{"material": "amorphous SiO₂/largely crystalline HfO₂ with an oxide layer of 50% La and 50% Na, at 10.9×10¹⁴ cations/cm²", "family": "thinner and thicker dipole layers between amorphous silica and largely crystalline hafnia", "design": {"dopant": "Na", "codopant": "La", "share": 50, "cations": 12}, "added_cations_1e14_per_cm2": {"La": 5.44, "Na": 5.44}, "method": "Learned potentials made this structure. NEP89 quenched the two films, and PET-MAD relaxed them, and then, with every mass set to 25 u, melted the middle of the stack at 5000 K, held it at 3200 K for 4.5 ps, cooled it to 1400 K in 9 ps and then to 100 K, and relaxed it. r²SCAN at 500 eV (PAW, Γ point, dipole correction) then relaxed it for up to 12 steps, towards 0.12 eV/Å. Atoms tagged 0 stayed where the potentials put them, and those tagged 2 moved as one body. The undoped stacks' and crystalline oxides' values were calculated beforehand in the DFT code, with the same PAW files. A threshold shift is the vacuum step of a blank, which is the same stack with a layer of HfO₂, less this stack's. The blank's layer has as many cations as this one. What HSE06 adds to the blank is taken from a blank with eight. No cell was tested for whether bonds still join the silica to the hafnia.", "check_against_measurements": "At this dose the method failed its check. With La, Al and Y, mean shifts from the blank were 0.37 V off, where predicting no shift gives 0.29, though the three came out in the measured order. From the stack with no layer, which wasn't the check's zero, they were 0.20 V off. The measured values were interpolated or scaled from other doses, and the other elements and quantities are unchecked at this one. Measured with La alone, in other stacks: −55 mV for each 10¹⁴/cm² (Suarez-Segovia et al., IEEE Electron Device Letters), and −0.35 V from a cap of unknown dose (Sato et al., VLSI Symposium 2008). No measured shift was compared for Na.", "limits": "There is no silicon channel, gate metal or fixed charge, and the layer was put at the interface by hand. The potentials have no explicit long-range electrostatics. PET-MAD's energies favour large dipoles more than r²SCAN's do, so it probably exaggerates differences between layers. The slab's free faces can set its gap. The melt's height is fixed by an assumed volume for each oxide, which the added thickness mostly repeats.", "note": "This is one small glass. Its step scatters from glass to glass by 0.6 to 1.2 V, depending on the layer, so only the mean of many is a prediction. A state's shares are as the DFT code divides it among the atoms, and another division would give other shares.", "zero_of_the_shifts": "The blank only adds HfO₂ to HfO₂, which should shift nothing, yet its vacuum step lies 0.41 ± 0.05 V from that of the stack with no layer, for an unknown cause. So the zero of these shifts is unsure by about that much, and those from the blank were mostly more negative than the measured ones.", "threshold_shift_of_all_cells_V": {"mean": -1.613, "standard_error": 0.081, "cells": 126, "mean_from_the_stack_with_no_layer": -1.198}, "r2SCAN": {"vacuum_step_hafnia_less_silica_eV": -0.595, "slab_gap_eV": 3.425, "highest_filled_state_shares": {"O": 0.94, "Si": 0.0, "Hf": 0.04, "La": 0.02, "Na": 0.01}, "lowest_empty_state_shares": {"O": 0.42, "Si": 0.0, "Hf": 0.57, "La": 0.0, "Na": 0.0}, "threshold_shift_V": -1.288, "largest_force_left_eV_per_angstrom": 0.089, "dopants": {"La": {"effective_coordination_number": 5.3, "oxygen_bond_angstrom": 2.407, "share_of_its_oxygens_on_Si": 0.38, "share_of_its_oxygens_on_Hf": 0.58}, "Na": {"effective_coordination_number": 4.53, "oxygen_bond_angstrom": 2.412, "share_of_its_oxygens_on_Si": 0.43, "share_of_its_oxygens_on_Hf": 0.54}}, "Si_O_Si_bridges": 43, "oxygens_on_one_Si": 10, "O_O_bonds": 0}, "structure_from_the_learned_potentials": {"cell_angstrom": [10.5, 10.5, 30.0], "elements": "O O O Si O O O Si Si Si O O O O Si O O O O O O O O O O Si Si O O O Si Si O Si O O Si O O O Si Si Si O Si O O Si O O O O O O O O Si O Si O O Si Si O Si O Si Si O Si O O O Hf O O Hf O O Hf O O O Hf O O Hf Hf Hf O O Hf Hf O O O Hf Hf O O O O O O O Hf O Hf Hf Hf O O O O O O O Hf O O Hf O O Hf O Hf O O O Hf Hf O Hf O O O O O O O O Hf Hf O La O Na O O La La Na O O Na O La O Na O Na La O O Na La O O", "tags": "100111011010110110000010100110101110001000001010011100100010110000110111221221111112122221112211212222122111121212221111221121111111212112222121111111111111111111111111", "positions_angstrom": [[5.914, 2.954, 9.946], [8.244, 7.063, 5.118], [1.873, 1.411, 6.937], [3.518, 5.39, 11.031], [4.993, 5.965, 10.619], [2.353, 6.177, 10.127], [1.326, 9.439, 7.206], [6.525, 6.497, 10.599], [9.639, 2.62, 9.523], [7.905, 9.722, 8.413], [9.334, 4.822, 13.138], [9.821, 8.393, 6.396], [6.345, 8.087, 11.006], [6.341, 0.777, 11.596], [4.308, 3.884, 6.326], [5.323, 2.577, 14.812], [6.918, 5.272, 14.19], [9.495, 9.501, 8.743], [7.973, 9.884, 5.203], [5.726, 4.216, 5.603], [7.394, 2.097, 5.47], [3.8, 10.243, 7.431], [7.242, 3.207, 12.266], [7.485, 3.846, 7.52], [7.322, 5.968, 9.231], [7.238, 3.66, 5.907], [0.405, 1.994, 6.686], [0.377, 2.538, 10.555], [7.426, 5.858, 11.778], [1.698, 5.361, 7.673], [5.144, 8.694, 15.852], [2.68, 9.256, 8.054], [3.513, 3.872, 10.413], [2.251, 10.101, 11.154], [8.331, 1.933, 10.18], [7.784, 0.582, 7.532], [1.443, 4.853, 6.142], [3.001, 4.612, 5.632], [3.149, 5.224, 12.564], [8.394, 4.509, 5.128], [8.338, 4.94, 8.377], [3.43, 1.327, 7.327], [1.965, 6.646, 8.612], [0.536, 7.417, 8.669], [6.925, 9.65, 11.297], [4.382, 4.26, 7.93], [9.336, 4.232, 9.438], [0.031, 8.687, 7.799], [7.431, 8.528, 7.375], [2.483, 9.604, 9.64], [2.63, 1.218, 11.392], [5.626, 10.235, 15.934], [0.649, 3.451, 6.05], [0.347, 5.81, 5.339], [7.121, 9.964, 9.731], [4.195, 2.248, 6.239], [9.213, 5.822, 5.654], [9.158, 5.789, 7.281], [7.739, 4.689, 12.926], [9.852, 1.128, 5.806], [2.93, 9.123, 12.242], [1.0, 1.554, 11.698], [8.248, 0.815, 5.979], [3.086, 7.684, 7.994], [8.273, 8.459, 5.959], [10.147, 2.132, 8.082], [3.026, 9.433, 13.899], [4.464, 3.278, 9.262], [3.798, 1.894, 8.799], [6.924, 2.209, 10.988], [1.622, 9.163, 14.601], [7.878, 9.491, 12.542], [9.132, 0.978, 22.606], [5.209, 9.814, 23.307], [8.632, 3.819, 19.036], [3.935, 2.672, 24.505], [5.408, 6.135, 22.994], [8.797, 6.178, 20.059], [9.429, 7.816, 22.19], [5.615, 1.743, 16.507], [4.395, 8.37, 17.277], [3.771, 2.38, 20.442], [0.988, 9.659, 20.834], [2.828, 7.697, 24.251], [8.735, 3.851, 15.995], [1.04, 4.348, 22.812], [5.302, 2.601, 22.964], [7.762, 0.935, 24.142], [0.37, 6.344, 22.794], [1.965, 2.724, 15.537], [6.252, 9.3, 21.076], [10.366, 0.108, 19.222], [2.588, 4.35, 24.114], [3.389, 9.652, 24.7], [8.882, 3.856, 22.272], [9.846, 9.018, 18.285], [10.47, 2.546, 23.071], [2.479, 0.974, 20.796], [6.007, 8.083, 23.796], [6.857, 5.922, 24.492], [3.794, 4.255, 22.469], [6.322, 4.32, 22.587], [6.554, 7.874, 15.67], [8.722, 9.456, 24.105], [1.134, 8.292, 23.342], [4.886, 3.428, 19.115], [0.851, 2.13, 21.136], [7.133, 0.69, 20.406], [7.674, 4.516, 20.553], [7.983, 7.556, 23.666], [1.788, 7.599, 18.542], [9.131, 2.604, 24.624], [7.682, 1.362, 16.369], [1.457, 2.68, 24.676], [1.558, 6.106, 24.555], [1.112, 0.689, 23.136], [6.477, 2.582, 20.61], [8.021, 7.916, 20.46], [3.515, 0.436, 14.06], [5.968, 5.036, 19.686], [10.219, 9.785, 22.543], [3.862, 7.725, 22.593], [8.881, 9.817, 20.751], [8.973, 2.602, 17.505], [6.146, 10.492, 24.882], [3.378, 6.269, 17.706], [7.082, 6.794, 21.924], [4.86, 5.685, 16.571], [6.97, 8.079, 18.767], [5.138, 8.914, 19.265], [1.846, 2.37, 17.454], [4.086, 7.195, 19.65], [7.894, 4.248, 23.99], [3.57, 9.705, 20.326], [6.425, 0.873, 22.578], [1.335, 6.407, 21.061], [1.809, 0.829, 18.907], [6.656, 2.687, 24.472], [9.287, 5.981, 24.002], [3.812, 0.875, 22.628], [4.013, 5.963, 24.513], [2.353, 7.979, 20.363], [2.687, 1.071, 24.275], [0.011, 1.17, 17.26], [7.899, 9.684, 17.028], [0.844, 2.225, 13.112], [4.503, 6.024, 14.306], [1.966, 6.13, 16.275], [8.604, 1.113, 19.052], [7.069, 5.404, 16.685], [8.308, 7.632, 14.025], [0.262, 0.582, 14.751], [9.498, 6.562, 15.767], [9.228, 9.268, 15.267], [0.338, 4.838, 11.415], [3.168, 4.516, 18.683], [3.359, 2.608, 13.668], [4.182, 8.404, 14.545], [0.119, 5.482, 19.025], [3.941, 2.158, 17.597], [7.096, 1.071, 13.912], [0.655, 8.122, 16.432], [6.008, 0.261, 18.814], [0.426, 3.728, 17.611], [2.247, 4.222, 20.823], [0.242, 4.617, 15.271], [6.347, 3.245, 17.656], [0.643, 10.452, 11.445]]}, "structure_after_r2SCAN": {"cell_angstrom": [10.5, 10.5, 30.0], "elements": "O O O Si O O O Si Si Si O O O O Si O O O O O O O O O O Si Si O O O Si Si O Si O O Si O O O Si Si Si O Si O O Si O O O O O O O O Si O Si O O Si Si O Si O Si Si O Si O O O Hf O O Hf O O Hf O O O Hf O O Hf Hf Hf O O Hf Hf O O O Hf Hf O O O O O O O Hf O Hf Hf Hf O O O O O O O Hf O O Hf O O Hf O Hf O O O Hf Hf O Hf O O O O O O O O Hf Hf O La O Na O O La La Na O O Na O La O Na O Na La O O Na La O O", "tags": "100111011010110110000010100110101110001000001010011100100010110000110111221221111112122221112211212222122111121212221111221121111111212112222121111111111111111111111111", "positions_angstrom": [[5.897, 2.944, 9.947], [8.244, 7.063, 5.118], [1.873, 1.411, 6.937], [3.514, 5.38, 11.007], [4.963, 5.938, 10.51], [2.328, 6.165, 10.123], [1.326, 9.439, 7.206], [6.492, 6.468, 10.553], [9.622, 2.597, 9.521], [7.905, 9.722, 8.413], [9.381, 4.831, 12.946], [9.821, 8.393, 6.396], [6.314, 8.041, 10.994], [6.328, 0.729, 11.548], [4.308, 3.884, 6.326], [5.523, 2.343, 14.562], [6.993, 5.128, 14.113], [9.495, 9.501, 8.743], [7.973, 9.884, 5.203], [5.726, 4.216, 5.603], [7.394, 2.097, 5.47], [3.8, 10.243, 7.431], [7.328, 3.122, 12.19], [7.485, 3.846, 7.52], [7.321, 5.977, 9.188], [7.238, 3.66, 5.907], [0.405, 1.994, 6.686], [0.344, 2.482, 10.564], [7.359, 5.774, 11.711], [1.698, 5.361, 7.673], [5.266, 8.467, 15.658], [2.68, 9.256, 8.054], [3.472, 3.862, 10.386], [2.257, 10.081, 11.144], [8.305, 1.866, 10.094], [7.784, 0.582, 7.532], [1.443, 4.853, 6.142], [3.001, 4.612, 5.632], [3.178, 5.206, 12.54], [8.394, 4.509, 5.128], [8.338, 4.94, 8.377], [3.43, 1.327, 7.327], [1.965, 6.646, 8.612], [0.536, 7.417, 8.669], [6.905, 9.596, 11.279], [4.382, 4.26, 7.93], [9.324, 4.21, 9.435], [0.031, 8.687, 7.799], [7.431, 8.528, 7.375], [2.432, 9.638, 9.609], [2.624, 1.202, 11.376], [5.748, 9.996, 15.76], [0.649, 3.451, 6.05], [0.347, 5.81, 5.339], [7.08, 9.904, 9.705], [4.195, 2.248, 6.239], [9.213, 5.822, 5.654], [9.158, 5.789, 7.281], [7.787, 4.606, 12.824], [9.852, 1.128, 5.806], [3.012, 9.052, 12.111], [0.994, 1.53, 11.72], [8.248, 0.815, 5.979], [3.086, 7.684, 7.994], [8.273, 8.459, 5.959], [10.147, 2.132, 8.082], [3.132, 9.265, 13.779], [4.453, 3.279, 9.262], [3.798, 1.894, 8.799], [6.922, 2.148, 10.938], [1.73, 8.93, 14.445], [7.923, 9.439, 12.467], [9.187, 0.64, 22.346], [5.263, 9.476, 23.047], [8.745, 3.57, 18.857], [3.989, 2.334, 24.245], [5.462, 5.797, 22.734], [8.881, 5.897, 19.816], [9.489, 7.49, 21.937], [5.801, 1.489, 16.253], [4.483, 8.092, 17.05], [3.903, 2.058, 20.228], [1.098, 9.347, 20.579], [2.883, 7.359, 23.991], [8.816, 3.601, 15.778], [1.095, 4.01, 22.552], [5.356, 2.264, 22.704], [7.816, 0.597, 23.883], [0.425, 6.006, 22.534], [2.17, 2.603, 15.444], [6.356, 8.943, 20.841], [10.512, -0.076, 18.99], [2.642, 4.013, 23.854], [3.444, 9.314, 24.44], [8.946, 3.525, 22.022], [10.016, 8.824, 18.048], [10.524, 2.208, 22.811], [2.607, 0.634, 20.536], [6.062, 7.745, 23.536], [6.911, 5.584, 24.232], [3.849, 3.917, 22.209], [6.377, 3.982, 22.327], [6.662, 7.632, 15.479], [8.777, 9.118, 23.845], [1.188, 7.954, 23.082], [5.051, 3.068, 18.881], [0.899, 1.741, 20.84], [7.244, 0.376, 20.176], [7.748, 4.246, 20.342], [8.038, 7.218, 23.406], [1.864, 7.224, 18.358], [9.185, 2.267, 24.364], [7.852, 1.087, 16.117], [1.512, 2.343, 24.417], [1.613, 5.768, 24.295], [1.167, 0.351, 22.876], [6.58, 2.274, 20.352], [8.095, 7.62, 20.221], [3.558, 0.28, 13.994], [6.04, 4.732, 19.435], [10.274, 9.447, 22.283], [3.916, 7.387, 22.333], [8.974, 9.504, 20.495], [9.073, 2.373, 17.311], [6.2, 10.154, 24.622], [3.457, 5.905, 17.515], [7.154, 6.428, 21.66], [4.987, 5.347, 16.468], [7.065, 7.74, 18.508], [5.229, 8.579, 19.016], [2.054, 2.291, 17.357], [4.17, 6.861, 19.414], [7.949, 3.91, 23.73], [3.682, 9.376, 20.093], [6.48, 0.536, 22.318], [1.439, 6.067, 20.837], [1.998, 0.58, 18.644], [6.71, 2.349, 24.213], [9.341, 5.643, 23.742], [3.866, 0.538, 22.369], [4.068, 5.625, 24.253], [2.442, 7.657, 20.159], [2.742, 0.733, 24.015], [0.149, 1.009, 17.116], [8.039, 9.434, 16.846], [0.846, 2.225, 13.12], [4.635, 5.848, 14.235], [2.116, 5.851, 16.038], [8.694, 0.842, 18.829], [7.238, 5.208, 16.592], [8.457, 7.449, 13.851], [0.447, 0.38, 14.747], [9.594, 6.329, 15.616], [9.396, 9.038, 15.074], [0.455, 4.802, 11.335], [3.156, 4.062, 18.379], [3.51, 2.455, 13.587], [4.314, 8.225, 14.334], [0.221, 5.263, 18.803], [4.153, 1.877, 17.365], [7.456, 0.97, 13.775], [0.785, 7.832, 16.253], [6.131, -0.076, 18.604], [0.492, 3.547, 17.379], [2.3, 3.868, 20.566], [0.335, 4.346, 15.069], [6.57, 2.916, 17.474], [0.66, 10.415, 11.506]]}, "run_times": ["melt and quench of 2 cells with the learned potential PET-MAD, 64 runs (168 atoms): 3,001 to 10,819 s each on 4 vCPUs (AMD EPYC, Intel Xeon).", "r²SCAN relaxation, 126 runs (168 atoms): 140 to 1,086 s each on 16 vCPUs (AMD EPYC, Intel Xeon).", "HSE06 single point, 4 runs (168 atoms): 629 to 934 s each on 16 vCPUs (AMD EPYC, Intel Xeon)."]}